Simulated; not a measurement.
{"formula": "Nb5VSn2", "space_group": "P-4m2", "property": "magnetic ordering temperature, exchange couplings and magnons", "method": {"name": "r²SCAN linear response, with a classical Monte Carlo", "program": "The DFT code and UppASD 6.0.2"}, "notes": ["The spins are turned slightly, with all the electrons free to relax, and the energy is mapped on E = −Σ J e·e over pairs of unit vectors, so a positive J favours parallel spins.", "The Curie–Weiss temperature is much rougher than an ordering temperature, and can have the wrong sign where couplings compete.", "A coupling's neighbours are the number of such pairs that an atom of its first site has, on average.", "An element's sites are numbered as they come in the structure.", "The values leave out spin–orbit coupling.", "The remaining notes are on the crystal's structure and ground state.", "r²SCAN can give a metal moments that are too large, or that the real one lacks, and can choose the wrong order."], "caution": "Some of these results are doubtful; see the notes after them.", "values": {"neel_temperature_K": 189, "mean_field_temperature_K": 330, "curie_weiss_temperature_K": 264, "model_keeps_the_order": true, "magnon_bandwidth_meV": 164, "fastest_magnon_speed_km_per_s": null, "mean_spins_with_what_they_induce_μB": {"V": 2.04}, "chief_couplings": [{"pair": "V–V", "distance_Å": 5.25, "neighbours": 4, "spins": "opposed", "J_meV": -10.2}, {"pair": "V–V", "distance_Å": 5.3, "neighbours": 2, "spins": "parallel", "J_meV": 32.1}, {"pair": "V–V", "distance_Å": 7.43, "neighbours": 4, "spins": "parallel", "J_meV": 3.2}, {"pair": "V–V", "distance_Å": 7.46, "neighbours": 8, "spins": "opposed", "J_meV": 3.4}, {"pair": "V–V", "distance_Å": 11.82, "neighbours": 8, "spins": "opposed", "J_meV": 0.5}]}, "structure": {"cell": {"a": 5.251, "c": 5.297}, "sites": [["Nb", "1a", 0, 0, 0], ["Nb", "4k", 0.2478, 0.5, 0.2421], ["V", "1d", 0, 0, 0.5], ["Sn", "2g", 0, 0.5, 0.7424]], "relaxed_in": "r²SCAN", "starting_structure": "a calculated one from the Open Quantum Materials Database"}, "ground_state": {"method": "r²SCAN", "program": "dft", "energy_above_hull_meV_per_atom": 17, "magnetic_order": "antiferromagnetic"}, "notes_on_the_results": {"notes": ["In this calculation it is a metal. The moment on Nb1 (0.19 μB) counts as induced, and not as a spin. Induced moments are by Hirshfeld's partitioning.", "All of one atom's couplings add up to: V +85.3 meV. In such a sum each counts as positive where it favours this order. The model fades them out between 12 and 24 Å, and each sum is of the faded ones, though the chief couplings are given whole. In the model, parallel spins lie 8.5 meV per spin above this order, with the structure held.", "In the model this order is stable against every small turn, so no spiral, canting or other order lies lower.", "Couplings that oppose this order cancel 31% of those that favour it. The Monte Carlo's figure is sensitive to errors in that share.", "The magnons are from linear spin-wave theory without anisotropy. The higher magnons would be broadened by the electrons' spin flips.", "The response is on a k-mesh of 432 points, with a smearing of 0.1 eV.", "A metal's distant couplings converge slowly. In our test on 142 metals of up to 16 atoms, by the force theorem, a k-mesh 1.5 times as fine, with the couplings faded out by 36 Å, changed the mean-field temperature by a median 1%. It changed those stiffnesses and magnon speeds that we would give as values by a median 3%, and one in ten by over 14%, and it reversed the order's stability against small turns in 9 of the metals.", "With all its spins parallel, the crystal lies 18 meV per spin above this order in r²SCAN, which is far more than in the model. The long magnons' speed rests on that energy, so the model's, 10 km/s, isn't given as a value."]}, "run_times": {"this_property": ["r²SCAN single point (16 atoms, 48 k-points, spin-polarised, light settings): 13 s on 4 vCPUs (AMD EPYC).", "r²SCAN single point with exchange couplings (16 atoms, 432 k-points, spin-polarised): 11 min on 16 vCPUs (Intel Xeon).", "UppASD, classical Heisenberg Monte Carlo temperature scan with the model's ground state and spin waves (2 spins and 388 couplings per cell, supercells of some thousands of spins): 3.7 min on 2 vCPUs (AMD EPYC).", "Together these used 3.1 vCPU-hours."]}}